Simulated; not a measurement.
{"formula": "SrAg2BiF8", "space_group": "P-1", "property": "lattice thermal conductivity", "of": {"temperature_K": 300}, "method": {"name": "harmonic phonons by finite displacements in r²SCAN", "program": "Our DFT code for the forces and phonopy 4.13 for the interpolation, with our own scripts for the force constants and sums", "known_error": "In our tests of r²SCAN, 11 of 136 crystals with a measured structure had an imaginary mode, and in 7 crystals whose lowest mode was at 20i to 73i cm⁻¹, VASP's lay within 9 cm⁻¹ of it."}, "notes": ["The electrons are smeared by 0.15 eV, which weakens any anomaly that comes from the Fermi surface.", "The k-points can move a metal's low modes far: in our tests a denser mesh raised one by half in one metal, and made a large imaginary one real in another.", "The spectrum is that of this magnetic state, and weak moments that the real metal lacks could hide an instability.", "Wavevectors q are in the reciprocal axes of the conventional cell.", "The vibrations are calculated without spin–orbit coupling, which can shift them with such heavy atoms.", "The remaining notes are on the crystal's structure and ground state.", "Without a U, r²SCAN can turn an insulating oxide or halide with moments into a metal.", "r²SCAN can give a metal moments that are too large, or that the real one lacks, and can choose the wrong order."], "caution": "The crystal's structure or ground state is in some doubt; see the notes after the results.", "structure": {"cell": {"a": 4.069, "b": 5.599, "c": 7.982, "alpha": 85.32, "beta": 90.01, "gamma": 87}, "sites": [["Ag", "2i", 0.4927, 0.4965, 0.2446], ["Sr", "1a", 0, 0, 0], ["Bi", "1b", 0, 0, 0.5], ["F", "2i", 0.0287, 0.7571, 0.7518], ["F", "2i", 0.0318, 0.7519, 0.2809], ["F", "2i", 0.4773, 0.2362, 0.4773], ["F", "2i", 0.4791, 0.2548, 0.98]], "relaxed_in": "r²SCAN", "starting_structure": "a calculated one from the Alexandria database"}, "values": {"conductivity_W_per_m_K": null}, "ground_state": {"method": "r²SCAN", "program": "our DFT code", "energy_above_hull_meV_per_atom": 37, "magnetic_order": "ferromagnetic", "kind_of_order_is_decided_in_this_method": false}, "notes_on_the_results": {"notes": ["No conductivity was calculated, since the Boltzmann equation needs every phonon to be real.", "There are imaginary modes at 3 of the 8 wavevectors that were calculated. The lowest calculated mode is 56i cm⁻¹ at q = (1/2, 0, 0). It has 77% of its kinetic energy on F and 12% on Ag. F moves furthest. So in r²SCAN the crystal would distort at 0 K, but that functional can invent such a mode in a magnetic metal. In our test it gave a stable ferromagnet (hcp Co) a mode of about 250i cm⁻¹ in two codes, where PBEsol has a real one at 266 cm⁻¹.", "The remaining notes are on the crystal's structure and ground state.", "The magnetic order is undecided, since the lowest states are too close to rank with confidence.", "The ground state's Fermi level lies about 0.2 eV above a gap of about 0.4 eV, with 1 electron between them for every 12 atoms, and about 0.2 eV below a gap of about 3.6 eV, with 1 hole between them for every 12 atoms."]}, "run_times": {"this_property": ["Our DFT code, r²SCAN single point, 299 runs (spin-polarised): from 35 s (12 atoms, 384 k-points) to 5.3 min (24 atoms, 480 k-points) on 16 vCPUs, summing to 12 h.", "phonopy, phonon spectrum and thermal properties from given force constants (12 atoms): 2 s on 4 vCPUs (AMD EPYC).", "phonopy, phonon density of states from given force constants (12 atoms): 2 s on 4 vCPUs (AMD EPYC).", "Together these used 192 vCPU-hours."]}}